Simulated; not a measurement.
{"formula": "TmAu3", "space_group": "Pmmn", "property": "relaxed structure and ground state", "method": {"name": "vdW-DF-cx", "program": "VASP 6.6.1", "in_general": "The crystal is relaxed with density functional theory in VASP, a plane-wave PAW code, using vdW-DF-cx, a nonlocal van der Waals functional, with spin. DFT starts from a learned potential's guess (PET-MAD or PET-OMat) where that lies near the starting structure, and from the starting structure too where the guess goes far. A few collinear magnetic orders are tried wherever a moment survives, and the relaxation keeps the starting symmetry unless such an order lowers it. All this is at 0 K, for perfectly ordered crystals, without zero-point energy, spin–orbit coupling or a Hubbard U. VASP gives the energies, forces and stresses, and our own optimiser moves the atoms and the cell, with the stress corrected for the finite cutoff.", "caveats": ["Holding 4f in the core can leave false steps in formation energy against La and Lu, which keep it in the valence. We haven't measured them in vdW-DF-cx. A frozen 4f shell overstates the lanthanides' contraction. In our r²SCAN tests against measured cells, insulators' volumes were typically 2% too large with Pr or Nd and 1 to 2% too small with Dy to Tm, against 0.5% too large with Y, La or Lu.", "Our PAW files hold the 4f electrons of Tm in the core, as those of a trivalent ion, so its 4f moments and levels are left out unless a method treats that shell by name."]}, "notes": ["Tm is calculated as trivalent, with its 4f electrons held in the core, so their moment and levels are left out.", "Holding 4f in the core can leave false steps in formation energy against La and Lu, which keep it in the valence. We haven't measured them in vdW-DF-cx. A frozen 4f shell overstates the lanthanides' contraction. In our r²SCAN tests against measured cells, insulators' volumes were typically 2% too large with Pr or Nd and 1 to 2% too small with Dy to Tm, against 0.5% too large with Y, La or Lu."], "structure": {"origin_choice": 2, "cell": {"a": 4.938, "b": 5.986, "c": 5.072}, "sites": [["Tm", "2a", 0.25, 0.25, 0.1562], ["Au", "2b", 0.25, 0.75, 0.1633], ["Au", "4e", 0.25, 0.5048, 0.6614]], "relaxed_in": "vdW-DF-cx", "starting_structure": "a calculated one from the Materials Project", "before_relaxation": {"space_group": "Pmmn", "origin_choice": 2, "cell": {"a": 4.958, "b": 6.078, "c": 5.097}, "sites": [["Tm", "2a", 0.25, 0.25, 0.1543], ["Au", "2b", 0.25, 0.75, 0.1644], ["Au", "4e", 0.25, 0.5051, 0.6612]]}}, "values": {"volume_Å3_per_atom": 18.74, "density_g_per_cm3": 16.83, "formation_energy_eV_per_atom": -0.765, "band_gap_eV": 0.0, "magnetic_order_without_4f_moments": "none"}, "notes_on_the_results": {"notes": ["Relaxed TmAu₃: space group Pmmn, 8 atoms in the primitive cell, 18.74 Å³ per atom, 16.83 g/cm³", "Neighbours: Tm has 12 Au at 2.94 to 3.02 Å [anticuboctahedron]. Au1 has 8 Au (2 at 2.92, 2 at 2.94 and 4 at 3.04 Å) and 4 Tm (2 at 2.95 and 2 at 2.99 Å) [anticuboctahedron]. Au2 has 8 Au at 2.92 to 3.05 Å and 4 Tm (1 at 2.94, 1 at 2.98 and 2 at 3.02 Å) [anticuboctahedron].", "Formation energy: −0.765 eV per atom, from hcp Tm (space group P6_3/mmc) and fcc Au (space group Fm-3m).", "Magnetism: no moments. No lower state came from starting with parallel spins. Tm's 4f moment is left out, since its 4f electrons are held in the core.", "Band gap (vdW-DF-cx): none, so it is a metal. The density of states at the Fermi level, averaged over about 0.1 eV, is 0.32 per eV per atom."]}, "run_times": {"this_calculation": ["The learned potential PET-OMat, first guess at the structure, which DFT may not use (8 atoms): 9 s on 4 vCPUs (AMD EPYC).", "VASP, vdW-DF-cx single point, 4 runs (8 atoms): from 46 s (36 k-points, spin-polarised, light settings) to 1.9 min (160 k-points, spin-polarised, light settings) on 16 vCPUs (AMD EPYC), summing to 5.6 min.", "The learned potential PET-OMat, finite-difference Hessian to precondition DFT's relaxation, 2 runs (8 atoms): 9 s each on 4 vCPUs (AMD EPYC).", "VASP, vdW-DF-cx relaxation, 2 runs (8 atoms): 4.5 min (120 k-points, 4 steps) and 4.8 min (300 k-points, 3 steps) on 16 vCPUs (AMD EPYC).", "VASP, vdW-DF-cx single point with band energies (8 atoms, 300 k-points, bands at 170 k-points): 3.4 min on 16 vCPUs (AMD EPYC).", "Together these used 4.9 vCPU-hours."]}}